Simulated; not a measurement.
{"conductor": "Mo (bcc)", "grain_boundary": "asymmetric 52.2° boundary (3 -4 0)/(2 -11 10) (Σ75)", "guest": "O", "series": ["One O atom in each repeat of the asymmetric 52.2° boundary (3 -4 0)/(2 -11 10) (Σ75) of Mo (bcc)"], "method_of_the_energies": "Plane-wave PAW DFT in our DFT code, at 0 K, without vibrations or spin–orbit coupling. The periodic cell has 296 atoms, and two boundaries about 16 Å apart, which an inversion makes alike. r²SCAN relaxed its atoms (to 0.015 eV/Å, on a coarser mesh, and without the program's test for saddles) and its third vector. The energies are single points on a mesh of 14 k-points in the whole zone, in a single layer along the normal, with a Gaussian smearing of 0.15 eV extrapolated to none, and with the search for lower electronic states on. Those in PBEsol and RPBE are on r²SCAN's structures, scaled evenly to each method's own bulk volume. The plane waves fade out smoothly around 540 eV in r²SCAN, 510 eV in PBEsol and 510 eV in RPBE. The segregation energy is the cost of moving the guest to the boundary from the perfect crystal, so a negative one favours the boundary. In the perfect crystal the guest has the lowest of 3 forms that r²SCAN relaxed, in holes that a learned potential proposed or in an atom's place. That cell is fixed, and has 144 sites and 64 k-points. Any of the host's atoms that are gained or lost count at the bulk's energy. The clean boundary has the same cutoffs and k-points.", "method_of_the_resistance": "Landauer transmission at zero bias between two semi-infinite perfect crystals, from plane-wave PAW DFT in our DFT code, in r²SCAN, PBEsol and LAK (the meta-GGA of Lebeda, Aschebrock and Kümmel), all on one structure. The junction's potential comes from a slab of 437 atoms, with about 15 Å or more of each crystal, k-points that span 38 Å or more, a Gaussian smearing of 0.1 eV and no search for lower electronic states. Each crystal's potential comes from a bulk run of its own. The plane waves fade out smoothly around 540 eV in r²SCAN, 510 eV in PBEsol and 570 eV in LAK. The conductance per area, G, is averaged over the electrons' energies at 300 K, with the atoms at rest, and is summed over 32 inequivalent k-points in r²SCAN, on a fixed mesh of 10×6. With G₁ and G₂ the perfect crystals' ballistic conductances, the specific resistance is 1/G − (1/G₁ + 1/G₂)/2, a formula that takes the arriving electrons' directions to be randomised. 1 fΩ m² is 10⁻¹⁵ Ω m². The junction is one boundary of the periodic cell, cut midway to the next on each side, and not relaxed again. The program's second, refined self-consistent run was left out.", "structure_found_by": "The clean boundary is the lowest that r²SCAN relaxed after a search on learned potentials. The learned potential PET-MAD relaxed one O atom in each of 250 of the boundary's holes, which gave 142 unlike sites that lie within 4 Å of its plane and beside a disturbed atom. This series takes that potential's three lowest, and others spread evenly over its ranks. This one was number 3 from the lowest, and r²SCAN relaxed it, with no annealing. The guests repeat with the cell.", "tests": "For three lone O and C atoms at such boundaries in Ru and Cu, finer meshes at the boundary changed the segregation energy by at most 0.025 eV (2.5%). A finer sum over k-points, with 15 Å of each crystal in place of 11, changed the added resistance by at most 3% of itself. Thicker grains weren't tested with a guest. Without one, grains about 1.7 times as thick changed the resistance by 7% in MoSi2, by 4% in Cu and by under 2% in seven other conductors. On 15 ordered grain boundaries in 11 conductors, 25 Å of each crystal in the slab changed the resistance by at most 0.5%. As a second code, SIESTA with TBtrans repeated 21 of our smaller general boundaries and faults in PBEsol, on the same structures and by the same formula. Of those, 9 had guests, and all were drawn at random. Our DFT code's whole resistance differed from SIESTA's by a median 0.9%, and by at most 19%.", "lab_check": "We found no usable measurement of what a known amount of an impurity adds to a boundary's resistance. On elemental metals' clean boundaries this method missed its lab check, as in earlier studies, since real polycrystals resisted up to several times as much. These energies haven't been compared with measurements.", "geometry": {"chosen": "At random, from the boundaries with unlike planes on the two sides that fit a small periodic cell, are turned by over 15° and lie over 10° from a symmetric one, leaving out those near Σ3 to Σ11. It stands for a general boundary, but isn't a draw from a real film's.", "lower grain": {"plane": "(3 -4 0)", "along_x": "[0 0 -1]"}, "upper grain": {"plane": "(2 -11 10)", "along_x": "[-1 -2 -2]"}, "disorientation_deg": 52.2, "that_smallest_equivalent_rotation's_axis_from_the_boundary's_normal_deg": 90, "sigma": 75, "largest_strain_of_either_grain_in_the_plane_percent": 0.0, "r²SCAN_lattice_constants_A": [3.151, 3.151, 3.151]}, "guests_per_nm2": 0.67, "segregation_energy_eV": {"r²SCAN": -2.74, "PBEsol": -2.7, "RPBE": -2.63}, "resistance": {"r²SCAN": {"specific_resistance_fOhm_m2": 0.967, "conductance_per_fOhm_m2": 0.5505, "perfect_crystal's_ballistic_conductance_per_fOhm_m2": {"lower grain": 1.19, "upper grain": 1.17}, "percent_of_channels_reflected": {"lower grain": 53.6, "upper grain": 52.9}, "percent_that_must_reflect_for_want_of_a_channel_at_the_same_wavevector_of_this_cell": {"lower grain": 6.0, "upper grain": 4.0}, "change_in_the_resistance_on_every_other_k_point_percent": 0.3}, "PBEsol": {"specific_resistance_fOhm_m2": 0.928, "conductance_per_fOhm_m2": 0.5713, "perfect_crystal's_ballistic_conductance_per_fOhm_m2": {"lower grain": 1.22, "upper grain": 1.21}, "percent_of_channels_reflected": {"lower grain": 53.4, "upper grain": 52.7}, "percent_that_must_reflect_for_want_of_a_channel_at_the_same_wavevector_of_this_cell": {"lower grain": 5.0, "upper grain": 4.0}, "change_in_the_resistance_on_every_other_k_point_percent": 0.4}, "LAK": {"specific_resistance_fOhm_m2": 1.02, "conductance_per_fOhm_m2": 0.5256, "perfect_crystal's_ballistic_conductance_per_fOhm_m2": {"lower grain": 1.15, "upper grain": 1.13}, "percent_of_channels_reflected": {"lower grain": 54.1, "upper grain": 53.4}, "percent_that_must_reflect_for_want_of_a_channel_at_the_same_wavevector_of_this_cell": {"lower grain": 6.0, "upper grain": 4.0}, "change_in_the_resistance_on_every_other_k_point_percent": 0.2}}, "its_range_across_methods_as_percent_of_their_mean": 9.7, "resistivity_that_one_such_boundary_across_a_line_every_10_nm_would_add_uOhm_cm": {"r²SCAN": 9.67, "PBEsol": 9.28, "LAK": 10.2}, "the_clean_boundary": {"r²SCAN_energy_J_m2": 2.03, "specific_resistance_fOhm_m2": {"r²SCAN": 0.945, "PBEsol": 0.906, "LAK": 0.999}}, "added_resistance": {"fOhm_m2": {"r²SCAN": 0.023, "PBEsol": 0.022, "LAK": 0.024}, "as_percent_of_the_clean": {"r²SCAN": 2.4, "PBEsol": 2.4, "LAK": 2.4}, "agreement": "Every method has the resistance rise.", "fOhm_m2_on_every_other_k_point": {"r²SCAN": 0.029, "PBEsol": 0.026, "LAK": 0.028}}, "the_boundary": {"about": "In r²SCAN, against the perfect crystal with as many atoms. An atom is disturbed if its dozen or so nearest neighbours lie, as a root mean square, over 0.27 Å from their places on either side. Those counts, the distances and the holes are of the host's atoms alone. A guest's neighbours reach to 1.25 times its shortest bond to another element, allowing for the atoms' sizes.", "guests": [{"height_over_the_boundary's_plane_A": 1.1, "neighbours_A": [["Mo", 2.0], ["Mo", 2.02], ["Mo", 2.04], ["Mo", 2.1]], "Voronoi_volume_A3": 12.9, "Bader_charge_e": -1.21}], "the_guest_in_the_bulk": {"sort": "an added atom", "neighbours_A": [["Mo", 1.94], ["Mo", 1.94], ["Mo", 2.12], ["Mo", 2.2], ["Mo", 2.28], ["Mo", 2.42]], "Voronoi_volume_A3": 9.8, "Bader_charge_e": -1.28}, "farthest_that_a_host_atom_moved_A": 0.2, "with_the_guests": {"repeat's_area_A2": 148.9, "excess_volume_A3_per_A2": 0.27, "disturbed_atoms_per_nm2": 31.6, "thickness_of_their_layer_A": 5.3, "change_in_pairs_within_3.8_A_per_nm2": {"Mo–Mo": -9.4}, "shortest_distances_A": {"Mo–Mo": {"here": 2.4, "in_the_bulk": 2.73}}, "roomiest_hole's_distance_to_its_atoms_A": {"here": 2.32, "in_the_bulk": 1.76}}, "clean": {"repeat's_area_A2": 148.9, "excess_volume_A3_per_A2": 0.23, "disturbed_atoms_per_nm2": 31.6, "thickness_of_their_layer_A": 5.2, "change_in_pairs_within_3.8_A_per_nm2": {"Mo–Mo": -7.4}, "shortest_distances_A": {"Mo–Mo": {"here": 2.39, "in_the_bulk": 2.73}}, "roomiest_hole's_distance_to_its_atoms_A": {"here": 2.23, "in_the_bulk": 1.76}}}, "structure": {"repeat_in_the_plane_A": [[9.4523, 0.0, 0.0], [-3.1508, 15.7539, 0.0]], "lower_crystal": {"fills_the_heights_below_A": -0.158, "vectors_A": [[-3.1508, 0.0, 0.0], [0.0, -15.7539, 0.0], [1.5754, -2.2055, 0.3151]], "atoms_A": [["Mo", 4.726, 7.877, 0.0]]}, "atoms_between_A": [["Mo", 4.727, 7.877, -0.005], ["Mo", -1.575, 7.877, 0.0], ["Mo", 1.574, 7.877, 0.005], ["Mo", 6.328, 5.669, 0.296], ["Mo", 3.177, 5.673, 0.3], ["Mo", 0.029, 5.67, 0.306], ["Mo", 1.611, 3.464, 0.609], ["Mo", 4.76, 3.462, 0.609], ["Mo", 7.912, 3.461, 0.613], ["Mo", 3.169, 1.25, 0.93], ["Mo", 0.012, 1.25, 0.932], ["Mo", 6.311, 1.251, 0.933], ["Mo", -1.594, 14.809, 1.271], ["Mo", 4.702, 14.809, 1.274], ["Mo", 1.554, 14.81, 1.284], ["Mo", 6.256, 12.621, 1.589], ["Mo", -0.043, 12.625, 1.596], ["Mo", 3.103, 12.617, 1.602], ["Mo", -1.62, 10.405, 1.893], ["Mo", 4.683, 10.409, 1.902], ["Mo", 1.536, 10.407, 1.912], ["Mo", 6.292, 8.179, 2.205], ["Mo", 0.006, 8.18, 2.205], ["Mo", 3.153, 8.182, 2.213], ["Mo", 7.922, 5.981, 2.518], ["Mo", 4.764, 5.985, 2.519], ["Mo", 1.617, 5.977, 2.532], ["Mo", 3.21, 3.797, 2.793], ["Mo", 6.364, 3.799, 2.798], ["Mo", 0.061, 3.793, 2.803], ["Mo", 1.617, 1.563, 3.095], ["Mo", 4.768, 1.558, 3.112], ["Mo", 7.904, 1.552, 3.118], ["Mo", 6.253, 15.109, 3.498], ["Mo", -0.044, 15.106, 3.527], ["Mo", 3.094, 15.11, 3.531], ["Mo", -1.655, 12.948, 3.8], ["Mo", 4.643, 12.967, 3.814], ["Mo", 1.491, 12.977, 3.84], ["Mo", -0.084, 10.757, 4.066], ["Mo", 6.212, 10.751, 4.071], ["Mo", 3.066, 10.728, 4.09], ["Mo", -1.606, 8.478, 4.353], ["Mo", 1.601, 8.463, 4.403], ["Mo", 4.704, 8.485, 4.414], ["Mo", 6.39, 6.253, 4.753], ["Mo", 3.229, 6.269, 4.759], ["Mo", 0.086, 6.249, 4.804], ["Mo", 4.862, 4.105, 4.992], ["Mo", 8.016, 4.102, 5.016], ["Mo", 1.712, 4.097, 5.027], ["Mo", 0.129, 1.879, 5.176], ["Mo", 3.276, 1.893, 5.185], ["Mo", 6.402, 1.894, 5.205], ["Mo", -1.738, 15.41, 5.736], ["Mo", 4.509, 15.378, 5.861], ["Mo", 1.382, 15.393, 6.028], ["Mo", 6.101, 13.327, 6.111], ["Mo", 2.905, 13.243, 6.119], ["Mo", -0.235, 13.265, 6.151], ["Mo", 1.395, 11.025, 6.209], ["Mo", 4.552, 11.113, 6.212], ["Mo", -1.781, 11.082, 6.222], ["Mo", -0.088, 8.789, 6.35], ["Mo", 6.267, 8.771, 6.445], ["Mo", 3.174, 8.764, 6.585], ["Mo", 4.921, 6.529, 6.982], ["Mo", -1.317, 6.57, 7.15], ["Mo", 3.46, 4.302, 7.223], ["Mo", 8.201, 1.919, 7.23], ["Mo", 6.663, 4.371, 7.252], ["Mo", 0.289, 4.184, 7.262], ["Mo", 1.799, 6.388, 7.263], ["Mo", 1.973, 1.904, 7.277], ["Mo", 5.116, 2.182, 7.343], ["Mo", 1.163, 8.825, 8.401], ["Mo", -1.588, 9.476, 8.439], ["Mo", 2.667, 11.077, 8.464], ["Mo", 5.252, 10.219, 8.466], ["Mo", 4.206, 13.251, 8.508], ["Mo", -0.026, 11.707, 8.515], ["Mo", 6.795, 12.411, 8.525], ["Mo", 1.494, 13.939, 8.599], ["Mo", -1.145, 14.71, 8.611], ["Mo", 5.684, 15.427, 8.742], ["O", 5.306, 7.133, 8.87], ["Mo", 6.175, 0.338, 8.955], ["Mo", 3.467, 1.05, 9.227], ["Mo", 0.695, 1.939, 9.414], ["Mo", 7.552, 2.755, 9.469], ["Mo", 2.272, 4.105, 9.566], ["Mo", 4.945, 3.425, 9.568], ["Mo", -0.323, 4.946, 9.673], ["Mo", 6.545, 5.673, 9.737], ["Mo", 3.814, 6.247, 9.873], ["Mo", 1.374, 6.987, 10.144], ["Mo", -1.155, 7.777, 10.234], ["Mo", 5.654, 8.515, 10.33], ["Mo", 3.061, 9.288, 10.458], ["Mo", 0.441, 10.048, 10.606], ["Mo", 7.27, 10.754, 10.669], ["Mo", 4.649, 11.495, 10.708], ["Mo", 2.016, 12.257, 10.773], ["Mo", -0.633, 12.975, 10.822], ["Mo", 6.194, 13.706, 10.885], ["Mo", 3.557, 14.431, 10.985], ["Mo", 0.897, 15.126, 11.116], ["Mo", 1.388, 0.107, 11.256], ["Mo", 8.184, 0.84, 11.365], ["Mo", 5.56, 1.575, 11.482], ["Mo", 2.915, 2.309, 11.611], ["Mo", 0.276, 3.068, 11.733], ["Mo", 7.106, 3.807, 11.811], ["Mo", 4.471, 4.542, 11.889], ["Mo", 1.847, 5.241, 12.045], ["Mo", -0.765, 5.991, 12.159], ["Mo", 6.098, 6.729, 12.256], ["Mo", 3.491, 7.474, 12.365], ["Mo", 0.886, 8.213, 12.517], ["Mo", -1.731, 8.964, 12.615], ["Mo", 5.122, 9.703, 12.722], ["Mo", 2.519, 10.442, 12.805], ["Mo", -0.117, 11.194, 12.903], ["Mo", 6.703, 11.933, 12.987], ["Mo", 4.079, 12.658, 13.068], ["Mo", 1.443, 13.383, 13.165], ["Mo", -1.2, 14.12, 13.262], ["Mo", 5.608, 14.842, 13.364], ["Mo", 2.968, 15.565, 13.471], ["Mo", 3.486, 0.543, 13.585], ["Mo", 0.838, 1.271, 13.696], ["Mo", 7.652, 2.006, 13.804], ["Mo", 5.029, 2.738, 13.91], ["Mo", 2.405, 3.473, 14.02], ["Mo", -0.232, 4.21, 14.128], ["Mo", 6.598, 4.947, 14.233], ["Mo", 3.993, 5.686, 14.331], ["Mo", 1.378, 6.422, 14.457], ["Mo", -1.239, 7.163, 14.564], ["Mo", 5.602, 7.905, 14.674], ["Mo", 2.998, 8.646, 14.784], ["Mo", 0.382, 9.393, 14.893], ["Mo", 7.21, 10.133, 15.0], ["Mo", 4.589, 10.869, 15.096], ["Mo", 1.97, 11.606, 15.198], ["Mo", -0.663, 12.341, 15.299], ["Mo", 6.157, 13.072, 15.401], ["Mo", 3.522, 13.8, 15.504], ["Mo", 0.888, 14.53, 15.605], ["Mo", -1.753, 15.256, 15.711]], "upper_crystal": {"fills_the_heights_above_A": 15.763, "vectors_A": [[-9.4523, 0.0, 0.0], [3.1508, -15.7539, 0.0], [-2.6256, 0.7352, 0.105]], "atoms_A": [["Mo", 1.398, -0.498, 15.711]]}}, "run_times": ["relaxations of the guest in the boundary's holes, on the learned potential PET-MAD (296 atoms): 1,130 s on 32 vCPUs (AMD EPYC).", "r²SCAN relaxation of the boundary with its guest, in our DFT code (296 atoms): 26 s on one H200.", "r²SCAN single points of the grains' perfect crystals, in our DFT code, 2 runs (1 atoms): 7 to 11 s each on one H200.", "r²SCAN relaxation of the clean boundary, in our DFT code (294 atoms): 13 s on one H200.", "relaxations of the guest in the perfect crystal's holes, on the learned potential PET-MAD (145 atoms): 72 s on 32 vCPUs (AMD EPYC).", "r²SCAN relaxation of the guest in the perfect crystal, in our DFT code, 3 runs (144 to 145 atoms): 22 to 33 s each on one H200.", "r²SCAN single point of the perfect supercell, in our DFT code, 2 runs (144 atoms): 8 to 79 s each on one H200.", "r²SCAN single point of the guest in the perfect crystal, in our DFT code (145 atoms): 90 s on one H200.", "PBEsol relaxation of the bulk, in our DFT code (1 atoms): 7 s on 16 vCPUs (AMD EPYC).", "PBEsol single point of the guest in the perfect crystal, in our DFT code (145 atoms): 57 s on one H200.", "PBEsol single point of the perfect supercell, in our DFT code (144 atoms): 38 s on one H200.", "RPBE relaxation of the bulk, in our DFT code (1 atoms): 9 s on 16 vCPUs (AMD EPYC).", "RPBE single point of the guest in the perfect crystal, in our DFT code (145 atoms): 58 s on one H200.", "RPBE single point of the perfect supercell, in our DFT code (144 atoms): 38 s on one H200.", "r²SCAN single point of the bicrystal with its guests, in our DFT code (296 atoms): 168 s on one H200.", "PBEsol single point of the bicrystal with its guests, in our DFT code (296 atoms): 92 s on one H200.", "PBEsol single points of the grains' perfect crystals, in our DFT code (1 atoms): 12 s on one H200.", "RPBE single point of the bicrystal with its guests, in our DFT code (296 atoms): 94 s on one H200.", "RPBE single points of the grains' perfect crystals, in our DFT code (1 atoms): 12 s on one H200.", "r²SCAN single point of the bicrystal, in our DFT code (294 atoms): 154 s on one H200.", "PBEsol single point of the bicrystal, in our DFT code (294 atoms): 83 s on one H200.", "RPBE single point of the bicrystal, in our DFT code (294 atoms): 97 s on one H100.", "r²SCAN transmission in our DFT code, 2 runs (436 to 437 atoms): 479 to 521 s each on one H200.", "PBEsol transmission in our DFT code, 2 runs (436 to 437 atoms): 450 to 451 s each on one H200.", "LAK transmission in our DFT code, 2 runs (436 to 437 atoms): 569 to 591 s each on one H200.", "r²SCAN relaxation of the boundary with its guests taken out again, in our DFT code (294 atoms): 25 s on one H200."]}